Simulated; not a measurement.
{"material": "amorphous P₀.₈Si₀.₂O₂.₄ on GaN", "family": "amorphous insulators on GaN and silicon carbide", "design": {"channel": "GaN", "host": "P", "guest": "Si", "share": 0.2, "nitrogen": 0}, "what": "one cell of amorphous P₀.₈Si₀.₂O₂.₄", "formula": "O84P28Si7", "method": "Quenched from the melt with the learned potential PET-MAD, which also gave the vibrations, and relaxed with its cell in r²SCAN (our DFT code). The gap with vibrations is from one snapshot, so its difference from the gap at rest is noisy. A gap is at Γ. It passes over one filled level for every 20 anions, and up to as many empty ones that are spread over fewer than ten atoms. The optical permittivity is from r²SCAN in VASP.", "check_against_measurements": {"summary": "Barriers for holes were compared with 18 photoemission values from three groups, mostly of simple oxides on GaN. A change of insulator within one group's values was 0.63 eV off, against 1.03 eV for predicting no change, but among the metal oxides alone it was hardly better than predicting no change. Barriers for electrons failed the same check (1.6 eV off, no better than no change), and oxynitrides, the interface's own dipole and the other properties are unchecked.", "properties": {"barrier for holes": {"bar": "missed, with an error in a change of 0.63 eV, where 0.5 was allowed and predicting no change gives 1.03", "least_change_taken_as_resolved": "0.65 eV"}}, "failed": {"barrier for electrons": "an error in a change of 1.63 eV, against a bar of 0.50 and 1.60 for predicting no change"}}, "known_limit": "Against 12 measured cases on GaN and SiC, ten of this method's conduction edges were within about 0.8 eV, as often high as low. MgO's was about 3 eV too low, and that of an oxide of Al and Ti 1.5 eV too high. So a change in the barrier for electrons between insulators was no better than predicting none.", "caveats": ["By our own rule, a cell is partly crystallised if its cations' strongest Bragg peak is over half a perfect crystal's. Glassy ones have 0.15 to 0.4 of it, and some lie between.", "The hybrid's gaps of these glasses can miss those of real films by about 2 eV either way. Silica's is 9.9 eV against a measured 8.9 (Afanas'ev and Stesmans, 2000), and MgO's barriers on GaN are 2.3 eV for holes and 0.1 for electrons, against a measured 1.2 and 2.8 (Supardan and colleagues, 2019)."], "quench_ps": 13.8, "partly_crystallised": false, "density_g_cm3": 2.056, "optical_permittivity_zz": 2.057, "gap_ev": {"r2scan": 4.994, "hse06": 6.137, "dielectric_dependent_pbe0": 9.477, "dielectric_dependent_pbe0_with_vibrations": 9.157}, "cations": {"P": {"anions_around": 4.036, "median_bond_angstrom": 1.576}, "Si": {"anions_around": 4.143, "median_bond_angstrom": 1.626}}, "largest_force_left_ev_angstrom": 0.041, "structure_from_learned_potential": {"lattice_angstrom": [[12.955, 0.0, 0.0], [0.0, 12.955, 0.0], [0.0, 0.0, 12.955]], "sites_fractional": [["O", 0.3516, 0.0675, 0.1846], ["O", 0.5093, 0.1471, 0.5366], ["O", 0.3247, 0.836, 0.6758], ["O", 0.9457, 0.9171, 0.3294], ["O", 0.5296, 0.6102, 0.7784], ["O", 0.6038, 0.6097, 0.324], ["O", 0.854, 0.0775, 0.8914], ["O", 0.0954, 0.2634, 0.5875], ["O", 0.4531, 0.5974, 0.2383], ["O", 0.9622, 0.7477, 0.2218], ["O", 0.744, 0.7453, 0.8069], ["O", 0.7842, 0.5133, 0.7759], ["O", 0.9813, 0.3082, 0.7357], ["O", 0.6215, 0.9357, 0.1622], ["P", 0.5239, 0.5244, 0.7076], ["O", 0.9884, 0.9841, 0.7749], ["Si", 0.4214, 0.6521, 0.5529], ["P", 0.3363, 0.8697, 0.0386], ["O", 0.6711, 0.2613, 0.0344], ["O", 0.9971, 0.3525, 0.9289], ["O", 0.8372, 0.7898, 0.4313], ["Si", 0.124, 0.376, 0.5291], ["O", 0.6206, 0.6156, 0.1169], ["P", 0.0219, 0.382, 0.8246], ["Si", 0.7323, 0.9709, 0.2137], ["O", 0.9232, 0.1329, 0.2731], ["P", 0.5237, 0.8718, 0.1776], ["O", 0.4611, 0.5457, 0.6043], ["O", 0.5513, 0.767, 0.2249], ["P", 0.0235, 0.0097, 0.0711], ["P", 0.8877, 0.5613, 0.8229], ["P", 0.9172, 0.988, 0.8721], ["O", 0.5867, 0.0488, 0.7025], ["O", 0.4241, 0.307, 0.5985], ["O", 0.9774, 0.4895, 0.7821], ["O", 0.7728, 0.075, 0.1581], ["P", 0.9296, 0.8537, 0.2259], ["O", 0.8105, 0.4685, 0.5819], ["O", 0.6897, 0.9282, 0.8001], ["O", 0.155, 0.7336, 0.6981], ["Si", 0.5545, 0.0393, 0.5813], ["O", 0.7722, 0.3081, 0.8649], ["P", 0.7479, 0.5196, 0.658], ["O", 0.5078, 0.1049, 0.3042], ["O", 0.2991, 0.6758, 0.5709], ["P", 0.7393, 0.0436, 0.4375], ["O", 0.486, 0.75, 0.5937], ["O", 0.3235, 0.787, 0.9656], ["O", 0.7473, 0.1536, 0.4246], ["Si", 0.2485, 0.9999, 0.1357], ["P", 0.8108, 0.7251, 0.7033], ["O", 0.2912, 0.3119, 0.2683], ["P", 0.8726, 0.1452, 0.174], ["P", 0.2795, 0.2768, 0.3734], ["O", 0.1895, 0.4379, 0.6216], ["O", 0.3032, 0.3368, 0.7438], ["O", 0.282, 0.5324, 0.7655], ["O", 0.8619, 0.8796, 0.8676], ["Si", 0.4469, 0.8536, 0.6512], ["O", 0.462, 0.8662, 0.0783], ["O", 0.839, 0.8185, 0.6491], ["P", 0.015, 0.2166, 0.6622], ["P", 0.4201, 0.0414, 0.2787], ["O", 0.1412, 0.3964, 0.8051], ["O", 0.9985, 0.8842, 0.5074], ["O", 0.0876, 0.1499, 0.7411], ["O", 0.4554, 0.9215, 0.2637], ["P", 0.7023, 0.3514, 0.9434], ["P", 0.2377, 0.7635, 0.6295], ["O", 0.0021, 0.9254, 0.1518], ["O", 0.6133, 0.4163, 0.9158], ["O", 0.7698, 0.4064, 0.0429], ["O", 0.6546, 0.0033, 0.5144], ["O", 0.3366, 0.0223, 0.371], ["O", 0.9043, 0.6586, 0.7459], ["O", 0.4762, 0.42, 0.7456], ["P", 0.1023, 0.0299, 0.7502], ["O", 0.3158, 0.1388, 0.5806], ["Si", 0.1132, 0.924, 0.5336], ["O", 0.845, 0.2495, 0.1269], ["O", 0.4397, 0.6411, 0.4279], ["O", 0.8417, 0.9855, 0.4765], ["O", 0.9318, 0.1548, 0.6204], ["O", 0.0015, 0.9629, 0.9639], ["O", 0.3129, 0.9857, 0.0182], ["O", 0.8168, 0.8803, 0.1901], ["O", 0.0401, 0.4351, 0.4721], ["P", 0.5742, 0.9753, 0.7983], ["O", 0.2732, 0.8722, 0.1462], ["O", 0.2077, 0.1686, 0.3739], ["P", 0.2184, 0.0526, 0.359], ["O", 0.1538, 0.9996, 0.4402], ["P", 0.5661, 0.6416, 0.2104], ["O", 0.884, 0.5857, 0.9313], ["O", 0.5394, 0.0176, 0.8952], ["O", 0.2268, 0.3388, 0.4574], ["O", 0.1369, 0.0385, 0.0768], ["O", 0.7124, 0.9787, 0.3358], ["O", 0.9522, 0.103, 0.0833], ["O", 0.7012, 0.8374, 0.9775], ["P", 0.7365, 0.3193, 0.1202], ["P", 0.7422, 0.8471, 0.8741], ["P", 0.4905, 0.5605, 0.3536], ["P", 0.4209, 0.3146, 0.7236], ["O", 0.1966, 0.8316, 0.5342], ["P", 0.8978, 0.883, 0.4412], ["O", 0.468, 0.9496, 0.5739], ["O", 0.3848, 0.2385, 0.4251], ["O", 0.1795, 0.9982, 0.8241], ["O", 0.4828, 0.4533, 0.3834], ["O", 0.1149, 0.9918, 0.6364], ["O", 0.6973, 0.3375, 0.2232], ["O", 0.5089, 0.8799, 0.7569], ["P", 0.2312, 0.4383, 0.733], ["O", 0.6317, 0.4847, 0.6612], ["O", 0.1833, 0.0143, 0.254], ["P", 0.4011, 0.201, 0.5414], ["O", 0.7403, 0.6448, 0.6445], ["O", 0.4629, 0.2252, 0.7749]]}, "structure_after_r2scan": {"lattice_angstrom": [[12.226, -0.518, 0.176], [-0.518, 12.371, 0.08], [0.176, 0.08, 12.883]], "sites_fractional": [["O", 0.369, 0.0858, 0.1808], ["O", 0.5128, 0.1481, 0.5424], ["O", 0.311, 0.7939, 0.6937], ["O", 0.9415, 0.9011, 0.3096], ["O", 0.5816, 0.6135, 0.7592], ["O", 0.5466, 0.5766, 0.2522], ["O", 0.8314, 0.0988, 0.8978], ["O", 0.0372, 0.3107, 0.5479], ["O", 0.3777, 0.6358, 0.2519], ["O", 0.9687, 0.7631, 0.1618], ["O", 0.7881, 0.7354, 0.8112], ["O", 0.7955, 0.4637, 0.7757], ["O", 0.994, 0.3371, 0.7324], ["O", 0.6171, 0.9505, 0.1376], ["P", 0.5621, 0.5231, 0.6904], ["O", 0.9673, 0.0228, 0.7663], ["Si", 0.4387, 0.6466, 0.5486], ["P", 0.3211, 0.905, 0.0048], ["O", 0.6798, 0.2746, 0.0766], ["O", 0.0563, 0.2613, 0.9047], ["O", 0.8028, 0.7586, 0.3984], ["Si", 0.1357, 0.4119, 0.5239], ["O", 0.4621, 0.6083, 0.0626], ["P", 0.0442, 0.358, 0.8424], ["Si", 0.7279, 0.9759, 0.2045], ["O", 0.9584, 0.1455, 0.2816], ["P", 0.5109, 0.8762, 0.1463], ["O", 0.4881, 0.538, 0.5934], ["O", 0.5393, 0.7623, 0.1786], ["P", 0.0307, 0.0664, 0.0638], ["P", 0.8586, 0.4991, 0.881], ["P", 0.9104, 0.0215, 0.8754], ["O", 0.606, 0.0412, 0.7008], ["O", 0.4223, 0.306, 0.6076], ["O", 0.9743, 0.446, 0.8891], ["O", 0.7824, 0.096, 0.177], ["P", 0.9295, 0.8643, 0.1923], ["O", 0.8618, 0.4429, 0.586], ["O", 0.7025, 0.9062, 0.791], ["O", 0.1472, 0.6478, 0.693], ["Si", 0.5514, 0.0346, 0.5872], ["O", 0.7959, 0.3777, 0.9381], ["P", 0.7957, 0.5005, 0.6572], ["O", 0.532, 0.0964, 0.304], ["O", 0.3071, 0.6568, 0.555], ["P", 0.7369, 0.0243, 0.4276], ["O", 0.4971, 0.7506, 0.6034], ["O", 0.2978, 0.8352, 0.9184], ["O", 0.7665, 0.1385, 0.4117], ["Si", 0.2544, 0.0317, 0.1246], ["P", 0.8896, 0.6956, 0.7423], ["O", 0.2853, 0.276, 0.2668], ["P", 0.8892, 0.173, 0.1978], ["P", 0.2718, 0.2634, 0.3783], ["O", 0.2058, 0.405, 0.6349], ["O", 0.318, 0.3367, 0.7726], ["O", 0.3266, 0.5392, 0.7448], ["O", 0.8707, 0.8982, 0.8955], ["Si", 0.4367, 0.84, 0.6693], ["O", 0.4462, 0.877, 0.0487], ["O", 0.9586, 0.7876, 0.6984], ["P", 0.9861, 0.2481, 0.6425], ["P", 0.43, 0.0415, 0.2728], ["O", 0.156, 0.431, 0.821], ["O", 0.9793, 0.8328, 0.4852], ["O", 0.0831, 0.172, 0.6757], ["O", 0.4429, 0.9152, 0.2413], ["P", 0.6969, 0.3929, 0.0119], ["P", 0.2277, 0.7149, 0.6324], ["O", 0.9978, 0.9686, 0.1366], ["O", 0.597, 0.432, 0.9745], ["O", 0.7445, 0.4424, 0.124], ["O", 0.6417, 0.9895, 0.5067], ["O", 0.34, 0.0176, 0.3651], ["O", 0.9376, 0.6084, 0.8065], ["O", 0.5133, 0.4135, 0.7444], ["P", 0.0868, 0.0505, 0.7117], ["O", 0.3057, 0.124, 0.5875], ["Si", 0.0922, 0.8867, 0.532], ["O", 0.8511, 0.288, 0.1853], ["O", 0.4738, 0.6532, 0.4234], ["O", 0.8345, 0.9549, 0.4653], ["O", 0.8807, 0.1868, 0.6357], ["O", 0.0155, 0.0293, 0.9515], ["O", 0.3234, 0.0306, 0.0033], ["O", 0.8091, 0.8862, 0.1657], ["O", 0.114, 0.522, 0.4808], ["P", 0.5909, 0.967, 0.8015], ["O", 0.2493, 0.8954, 0.1113], ["O", 0.1951, 0.1461, 0.403], ["P", 0.213, 0.0347, 0.3588], ["O", 0.1515, 0.9488, 0.4262], ["P", 0.4791, 0.6389, 0.1682], ["O", 0.818, 0.5717, 0.9595], ["O", 0.5727, 0.0178, 0.9], ["O", 0.2161, 0.338, 0.4486], ["O", 0.1513, 0.0995, 0.078], ["O", 0.7004, 0.9581, 0.3265], ["O", 0.9572, 0.1587, 0.0869], ["O", 0.6879, 0.809, 0.9698], ["P", 0.7254, 0.328, 0.1811], ["P", 0.7537, 0.8318, 0.8758], ["P", 0.4439, 0.5693, 0.3374], ["P", 0.4344, 0.308, 0.7325], ["O", 0.1769, 0.8003, 0.5577], ["P", 0.8812, 0.85, 0.4157], ["O", 0.4468, 0.947, 0.5946], ["O", 0.384, 0.2381, 0.4325], ["O", 0.1768, 0.0268, 0.7759], ["O", 0.4, 0.4637, 0.3744], ["O", 0.0716, 0.9843, 0.6089], ["O", 0.6671, 0.3136, 0.2796], ["O", 0.5011, 0.8735, 0.7739], ["P", 0.2539, 0.4408, 0.7384], ["O", 0.6687, 0.4844, 0.6322], ["O", 0.1831, 0.0205, 0.2467], ["P", 0.3978, 0.1959, 0.5479], ["O", 0.819, 0.6293, 0.6567], ["O", 0.4711, 0.2098, 0.7759]]}, "run_times": ["r²SCAN and HSE06 on the channel's crystal in our DFT code (4 atoms): 11 s on 16 vCPUs (Intel Xeon).", "melt, quench and vibrations of the glass with PET-MAD, 6 runs (119 atoms): 2,525 to 2,698 s each on 4 vCPUs (AMD EPYC).", "r²SCAN relaxation of the glass in our DFT code, 6 runs (119 atoms): 355 to 2,141 s each on 16 vCPUs (AMD EPYC, Intel Xeon).", "levels of the glass in our DFT code, once with HSE06 and twice with dielectric-dependent PBE0, 6 runs (119 atoms): 327 to 801 s each on 16 vCPUs (AMD EPYC, Intel Xeon).", "melt and quench of the insulator on the channel with PET-MAD, 10 runs (296 atoms): 1,515 to 5,559 s each on 16 vCPUs (AMD EPYC).", "r²SCAN relaxation of the stack in our DFT code, 10 runs (386 atoms): 721 to 1,367 s each on 16 vCPUs (AMD EPYC, Intel Xeon)."]}